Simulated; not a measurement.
{"formula": "CuF3", "space_group": "R-3c", "property": "effective masses", "method": {"name": "r²SCAN without spin–orbit coupling or phonons, as the bare bands' conductivity masses, averaged over each edge's carriers at 300 K", "program": "The DFT code and BoltzTraP2 26.3.1", "known_error": "We have no test on magnets or on bands as narrow as its electrons' and holes', whose masses depend strongly on the functional, and whose real carriers often hop as small polarons."}, "notes": ["A carrier's mass is the harmonic mean over directions.", "The distance to the next band is the least at one k-point, among the states within 0.1 eV of the edge.", "The moments are held in their order, which a real crystal may have lost at 300 K. Another order, even of nearly the same energy, can halve or double a heavy mass.", "Coordinates of k are in the reciprocal axes of the conventional cell.", "The remaining notes are on the crystal's structure and ground state.", "r²SCAN can choose the wrong magnetic order, or give one to a crystal that really has none."], "caution": "Some of these results are doubtful; see the notes after them.", "structure": {"cell": {"a": 4.855, "c": 13.008}, "sites": [["Cu", "6b", 0, 0, 0], ["F", "18e", 0.3713, 0, 0.25]], "relaxed_in": "r²SCAN", "starting_structure": "a calculated one, made by putting other elements into a structure from the Materials Project or the Crystallography Open Database and relaxing it with the learned potential PET-OMat"}, "values": {"electron_mass_mₑ": 4.1, "electron_masses_by_direction_mₑ": {"in the ab plane": 6.0, "along c": 2.5}, "electron_density_of_states_mass_mₑ": 16, "effective_density_of_conduction_states_at_300_K_per_cm3": 1.5e+21, "conduction_bottom_at": "near k = (0.08, 0.27, 0.9)", "distance_to_the_next_conduction_band_of_its_spin_eV": 0.0, "hole_mass_mₑ": 10, "hole_masses_by_direction_mₑ": {"in the ab plane": 9.1, "along c": 13}, "hole_density_of_states_mass_mₑ": 16, "effective_density_of_valence_states_at_300_K_per_cm3": 1.6e+21, "valence_top_at": "zone-boundary point k = (0.5, 0, 0.5)", "distance_to_the_next_valence_band_of_its_spin_eV": 0.0}, "ground_state": {"method": "r²SCAN", "program": "dft", "energy_above_hull_meV_per_atom": 0, "magnetic_order": "antiferromagnetic"}, "notes_on_the_results": {"notes": ["HSE06 puts the conduction bottom at zone-boundary point k = (0, 0.5, 1), so the electrons' masses may differ from these.", "The gap of these bands, 1.83 eV, is well under HSE06's, 3.73, but HSE06 can overstate the gaps of such compounds, so either may be the nearer.", "The remaining notes are on the crystal's structure and ground state.", "Without a U, the gap in r²SCAN of a compound with moments on an open d shell can be several times too narrow."]}, "run_times": {"this_property": ["r²SCAN single point with band energies, 5 runs (8 atoms, 432 k-points, spin-polarised): from 9 s (bands at 299 k-points) to 14 s (bands at 320 k-points) on 16 vCPUs (AMD EPYC), summing to 58 s.", "r²SCAN single point with band energies (8 atoms, 432 k-points, bands at 1 k-point, spin-polarised): 13 s on 4 vCPUs (AMD EPYC).", "BoltzTraP2, band interpolation and Boltzmann transport (8 atoms, 12 bands, 622 irreducible k-points): 26 s on 4 vCPUs (Intel Xeon).", "Together these used 18 vCPU-minutes."]}}